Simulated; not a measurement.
{"formula": "Pd8Pt", "space_group": "I4/mmm", "property": "magnetic moments under pressure", "method": {"name": "r²SCAN, from cells of slightly less and more volume with the shape and atoms relaxed, at 0 K", "program": "dft", "known_error": "In our tests of r²SCAN on three strongly magnetic metals, the net moment's fall with pressure was within 12% of the measured one in two of them, but three times too small in YFe₂, and in 29 crystals whose d ln m/d ln V was 1 or more, another meta-GGA found no magnetic order in half, and typically differed by a factor of two in the rest."}, "notes": ["The values leave out spin–orbit coupling.", "The remaining notes are on the crystal's structure and ground state.", "The magnetic orders were compared without spin–orbit coupling, which is strong on Pt, and can change which is lowest."], "caution": "The crystal's structure or ground state is in some doubt; see the notes after the results.", "values": {"log_moment_slope_with_log_volume": 1.54, "hydrostatic_bulk_modulus_GPa": 191}, "structure": {"cell": {"a": 8.311, "c": 3.907}, "sites": [["Pd", "8h", 0.3337, 0.3337, 0], ["Pd", "8i", 0.3334, 0, 0], ["Pt", "2a", 0, 0, 0]], "relaxed_in": "r²SCAN", "starting_structure": "a calculated one from the Alexandria database"}, "ground_state": {"method": "r²SCAN", "program": "dft", "energy_above_hull_meV_per_atom": 4, "magnetic_order": "ferromagnetic"}, "notes_on_the_results": {"notes": ["With 2% less and more volume (steps of 0.02 in ln V), and the shape and atoms relaxed, in the same magnetic order, the pressure changes by +4.03 and −3.61 GPa, which is a bulk modulus of 191 GPa. Each 1% of volume changes a by 0.33% and c by 0.33%.", "The integral of the spin density's size, which is 0.42 μB per atom, changes by −3.33% when squeezed and by +2.82% when stretched, so d ln m/d ln V is 1.54. The net moment changes by −0.104 and +0.086 μB per formula unit.", "The remaining notes are on the crystal's structure and ground state.", "DFT often gives a metal weak moments that the real one lacks, so this one's may not be real."]}, "run_times": {"this_property": ["r²SCAN relaxation in a fixed cell, 5 runs (9 atoms, 648 k-points, spin-polarised): from 14 s (1 step) to 23 s (3 steps) on 16 vCPUs (AMD EPYC), summing to 92 s."]}}